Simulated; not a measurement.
{"material": "Sc₃Si₅ on diamond(001)", "family": "contacts to diamond", "design": {"semiconductor": "diamond", "face": "(001)", "contact": "Sc3Si5", "termination": null}, "name": "Sc₃Si₅ on diamond(001)", "semiconductor": "diamond", "semiconductor_face": "(001)", "contact": "Sc3Si5", "contact_structure": "AlB₂ type with ordered vacancies", "contact_space_group": "P-62m", "spin": "none, so any magnetic order is left out", "terminating_element": null, "segregated_element": null, "method": "Periodic cells of alternating semiconductor and contact, each with two interfaces and its own orientation of the contact, which takes the strain. The learned potential PET-MAD chose each cell's endings and arrangement. Our DFT code then relaxed all but the semiconductor's middle in r²SCAN (PAW, 480 eV). A barrier joins r²SCAN's Fermi level to the bulk's HSE06 band edges through the electrostatic potential in that middle, with spin–orbit coupling in the valence edge. It and the interface energy are means of the cell's two interfaces. The interface energy is against the bulk semiconductor and the strained contact, whose strain energy is the learned potential's, at the chemical potentials given, which are in the middle of any range that is left free, and against the pure element for any added atoms. That with no reservoir has each cell at the potentials that favour it least, of those that the two crystals allow. A relaxation has settled once its forces are under 0.12 eV/Å and the next step promises under 0.03 eV, or once they are under 0.35 eV/Å and two steps have gained under 0.03 eV.", "check_against_measurements": {"summary": "This method failed its comparison with measurements on such contacts. Against published hole barriers of 38 contacts on bare or terminated diamond, it was 0.62 eV off (root mean square), and 0.31 eV too high on average. The difference between two contacts or terminations was 0.66 eV off, which ties with the 0.67 eV of predicting none. Compounds and interface energies are unchecked. That comparison came before terminated faces were made to keep their order, and a rerun of most of those cases was no better. The calculated gap is 5.30 eV, against a measured 5.47 (as quoted by Baumann and Nemanich, Journal of Applied Physics 83, 2072, 1998). So these values are this method's, and aren't known to be a real contact's.", "properties": {}}, "notes": ["with one cell, the barrier is that of the arrangement found, and another search could give a different one", "every interface is clean and at 0 K; the search lets the outer 3 to 4 Å of each crystal mix, which for a reactive metal can take up most or all of the contact, as that may be only 11 Å thick", "the search is short and can miss the lowest arrangement, and the barriers have no image lowering or band bending", "the k-mesh is shifted to leave out the zone's centre, so states at a band's very edge aren't sampled; a negative barrier means that the Fermi level lies in the band, and its size is rough", "VASP supplied the band edges' small steps from the k-mesh to the true extrema, and the spin–orbit shift"], "electron_barrier_eV": 4.29, "hole_barrier_eV": 1.0, "hse06_band_gap_eV": 5.3, "interface_energy_J_per_m2": 3.4, "interface_energy_with_no_reservoir_J_per_m2": 3.88, "values_are": "means over the cells", "cells_without_a_result": 0, "barrier_standard_error_eV": 0.14, "barrier_standard_error_is": "from the 0.14 eV by which such a contact's cells usually scatter", "chemical_potentials_against_the_elements_eV": {"C": 0.0, "Sc": -0.86, "Si": -0.51}, "cells": [{"contact_face": "(11-21)", "contact_strains_percent": [6.8, -2.1], "area_angstrom2": 57.1, "formula": "C189Sc19Si25", "electron_barrier_eV": 4.29, "hole_barrier_eV": 1.0, "interface_energy_J_per_m2": 3.4, "rough_electron_barriers_at_the_semiconductors_upper_and_lower_faces_from_the_field_in_its_middle_eV": [4.18, 4.41], "k_mesh": [4, 4, 1], "largest_force_eV_per_angstrom": 0.298, "relaxation_settled": true, "thickest_mixed_layer_angstrom": 0.0, "contact_atoms": 44, "contact_atoms_over_3.6_angstrom_from_the_semiconductors": 30, "structure_from_the_learned_potential": {"lattice_angstrom": [[7.553, 0.0, 0.0], [0.0, 7.553, 0.0], [0.882, -1.92, 32.865]], "species": ["Si", "Si", "Sc", "Si", "Sc", "Sc", "Si", "Si", "Sc", "Sc", "Si", "Si", "Si", "Sc", "C", "C", "C", "C", "C", "C", "C", "C", "C", "C", "C", "C", "C", "C", "C", "C", "C", "C", "C", "C", "C", "C", "C", "C", "C", "C", "C", "C", "C", "C", "C", "C", "C", "C", "C", "C", "C", "C", "C", "C", "C", "C", "C", "C", "C", "C", "C", "C", "C", "C", "C", "C", "C", "C", "C", "C", "C", "C", "C", "C", "C", "C", "C", "C", "C", "C", "C", "C", "C", "C", "C", "C", "C", "C", "C", "C", "C", "C", "C", "C", "C", "C", "C", "C", "C", "C", "C", "C", "C", "C", "C", "C", "C", "C", "C", "C", "C", "C", "C", "C", "C", "C", "C", "C", "C", "C", "C", "C", "C", "C", "C", "C", "C", "C", "C", "C", "C", "C", "C", "C", "C", "C", "C", "C", "C", "C", "C", "C", "C", "C", "C", "C", "C", "C", "C", "C", "C", "C", "C", "C", "C", "C", "C", "C", "C", "C", "C", "C", "C", "C", "C", "C", "C", "C", "C", "C", "C", "C", "C", "C", "C", "C", "C", "C", "C", "C", "C", "C", "C", "C", "C", "C", "C", "C", "C", "C", "C", "C", "C", "C", "C", "C", "C", "C", "C", "C", "C", "C", "C", "Sc", "Sc", "Sc", "Si", "Si", "Sc", "Si", "Si", "Si", "Sc", "Sc", "Sc", "Si", "Si", "Si", "Si", "Si", "Sc", "Sc", "Sc", "Si", "Si", "Si", "Si", "Si", "Sc", "Sc", "Sc", "Si", "Si"], "cartesian_positions_angstrom": [[3.924, 5.376, -14.352], [7.003, 2.842, -13.845], [6.232, 0.062, -13.728], [1.457, 1.013, -13.69], [1.226, 5.243, -13.681], [3.854, 2.669, -13.658], [3.516, 7.406, -12.987], [6.05, 4.876, -12.983], [3.667, 5.104, -11.47], [6.022, 2.59, -11.215], [0.175, 4.86, -11.16], [5.241, 7.386, -11.146], [2.728, 2.648, -11.156], [1.207, 0.004, -11.104], [5.026, 1.224, -9.847], [2.524, 1.33, -9.844], [7.537, 6.2, -9.828], [0.015, 1.696, -9.786], [5.029, 4.199, -9.733], [2.512, 5.883, -9.726], [0.02, 3.468, -9.728], [5.026, 5.907, -9.706], [2.529, 4.106, -9.694], [3.779, 1.246, -8.997], [1.273, 1.34, -8.969], [6.292, 1.323, -8.962], [1.244, 6.22, -8.943], [6.32, 6.232, -8.935], [6.289, 3.797, -8.892], [3.76, 6.205, -8.882], [1.269, 3.785, -8.874], [3.795, 3.861, -8.862], [3.764, 7.532, -8.062], [1.252, 7.551, -8.068], [6.309, 7.554, -8.072], [3.796, 2.53, -8.043], [6.243, 2.536, -7.992], [1.306, 2.54, -7.982], [6.331, 5.031, -7.962], [1.217, 5.023, -7.953], [3.778, 5.036, -7.901], [5.038, -0.003, -7.164], [0.004, 7.551, -7.157], [2.509, 0.001, -7.162], [0.003, 2.531, -7.127], [5.022, 2.523, -7.114], [2.54, 2.523, -7.119], [5.049, 5.034, -7.072], [7.55, 5.034, -7.076], [2.508, 5.028, -7.077], [0.002, 1.265, -6.253], [5.028, 1.253, -6.247], [2.528, 1.256, -6.246], [5.042, 6.305, -6.226], [7.56, 6.303, -6.225], [2.5, 6.302, -6.233], [7.55, 3.769, -6.207], [5.037, 3.773, -6.203], [2.52, 3.772, -6.204], [6.294, 1.253, -5.354], [3.779, 1.249, -5.345], [1.261, 1.257, -5.355], [3.77, 6.301, -5.345], [1.257, 3.767, -5.324], [6.3, 6.306, -5.343], [1.258, 6.31, -5.334], [3.779, 3.778, -5.325], [6.294, 3.771, -5.321], [1.258, 0.007, -4.449], [3.775, 7.552, -4.45], [6.296, 7.553, -4.453], [1.26, 2.51, -4.449], [3.777, 2.516, -4.451], [6.294, 2.512, -4.45], [1.259, 5.04, -4.447], [6.294, 5.043, -4.448], [3.778, 5.038, -4.447], [0.0, 0.0, -3.561], [0.0, 2.518, -3.561], [0.0, 5.036, -3.561], [2.518, 0.0, -3.561], [2.518, 2.518, -3.561], [2.518, 5.036, -3.561], [5.036, 0.0, -3.561], [5.036, 2.518, -3.561], [5.036, 5.036, -3.561], [0.0, 1.259, -2.67], [0.0, 3.777, -2.67], [0.0, 6.294, -2.67], [2.518, 1.259, -2.67], [2.518, 3.777, -2.67], [2.518, 6.294, -2.67], [5.036, 1.259, -2.67], [5.036, 3.777, -2.67], [5.036, 6.294, -2.67], [1.259, 6.294, -1.78], [1.259, 1.259, -1.78], [1.259, 3.777, -1.78], [3.777, 6.294, -1.78], [3.777, 1.259, -1.78], [3.777, 3.777, -1.78], [6.294, 6.294, -1.78], [6.294, 1.259, -1.78], [6.294, 3.777, -1.78], [1.259, 7.553, -0.89], [1.259, 2.518, -0.89], [1.259, 5.036, -0.89], [3.777, 7.553, -0.89], [3.777, 2.518, -0.89], [3.777, 5.036, -0.89], [6.294, 7.553, -0.89], [6.294, 2.518, -0.89], [6.294, 5.036, -0.89], [2.518, 5.036, 0.0], [2.518, 0.0, 0.0], [2.518, 2.518, 0.0], [5.036, 5.036, 0.0], [5.036, 0.0, 0.0], [5.036, 2.518, 0.0], [7.553, 5.036, 0.0], [7.553, 0.0, 0.0], [7.553, 2.518, 0.0], [2.518, 6.294, 0.89], [2.518, 1.259, 0.89], [2.518, 3.777, 0.89], [5.036, 6.294, 0.89], [5.036, 1.259, 0.89], [5.036, 3.777, 0.89], [7.553, 6.294, 0.89], [7.553, 1.259, 0.89], [7.553, 3.777, 0.89], [3.777, 3.777, 1.78], [3.777, 6.294, 1.78], [3.777, 1.259, 1.78], [6.294, 3.777, 1.78], [6.294, 6.294, 1.78], [6.294, 1.259, 1.78], [1.259, 3.777, 1.78], [1.259, 6.294, 1.78], [1.259, 1.259, 1.78], [3.777, 5.036, 2.67], [3.777, 7.553, 2.67], [3.777, 2.518, 2.67], [6.294, 5.036, 2.67], [6.294, 7.553, 2.67], [6.294, 2.518, 2.67], [1.259, 5.036, 2.67], [1.259, 7.553, 2.67], [1.259, 2.518, 2.67], [5.036, 2.518, 3.561], [5.036, 5.036, 3.561], [5.036, 0.0, 3.561], [7.553, 2.518, 3.561], [7.553, 5.036, 3.561], [7.553, 0.0, 3.561], [2.518, 2.518, 3.561], [2.518, 5.036, 3.561], [2.518, 0.0, 3.561], [5.043, 1.259, 4.436], [2.515, 3.77, 4.436], [2.507, 6.298, 4.432], [2.51, 1.262, 4.44], [5.043, 3.776, 4.434], [5.044, 6.295, 4.436], [-0.0, 3.775, 4.476], [0.002, 6.296, 4.472], [-0.007, 1.259, 4.473], [3.778, 3.777, 5.27], [3.779, 1.262, 5.274], [3.772, 6.296, 5.265], [6.288, 3.783, 5.381], [6.291, 6.286, 5.371], [6.284, 1.256, 5.385], [1.267, 6.302, 5.367], [1.255, 1.264, 5.376], [1.269, 3.77, 5.375], [3.775, 5.033, 6.101], [3.777, 2.524, 6.109], [3.772, 0.008, 6.111], [1.296, 5.042, 6.261], [6.255, 7.542, 6.273], [6.282, 5.03, 6.299], [6.27, 2.529, 6.297], [1.282, 0.008, 6.276], [1.284, 2.512, 6.3], [2.611, 5.053, 7.088], [2.628, 2.5, 7.094], [4.922, 5.034, 7.097], [4.92, 0.013, 7.096], [2.612, 7.563, 7.11], [4.921, 2.521, 7.121], [0.054, 5.041, 7.181], [7.533, 0.01, 7.252], [7.547, 2.491, 7.268], [4.563, 6.296, 7.887], [2.936, 3.783, 7.914], [2.953, 6.301, 7.914], [2.969, 1.275, 7.936], [4.583, 3.788, 7.933], [4.575, 1.275, 7.967], [0.014, 6.275, 8.062], [0.113, 3.812, 8.115], [7.493, 1.244, 8.133], [5.922, 7.447, 9.23], [1.61, 0.148, 9.363], [6.073, 2.662, 9.369], [1.644, 3.435, 9.37], [7.247, 5.165, 9.512], [3.918, 5.117, 9.687], [1.503, 5.369, 11.157], [4.144, 2.828, 11.371], [7.256, 0.23, 11.663], [6.383, 5.088, 12.004], [1.414, 2.659, 12.004], [4.245, 0.094, 12.151], [6.205, 2.247, 12.301], [3.58, 4.892, 12.445], [1.773, 0.304, 13.437], [5.039, 5.569, 14.299], [6.972, 3.556, 14.217], [4.224, 2.837, 14.3], [6.712, 0.398, 14.432], [1.752, 5.259, 14.439], [1.368, 2.329, 14.758], [3.812, 7.534, 14.832], [7.074, 5.657, 16.027], [2.769, 3.286, 16.578], [4.67, 1.39, 16.594], [1.938, 0.523, 16.807], [4.398, 5.709, 16.974], [7.099, 2.986, 16.949], [6.611, 0.149, 17.193], [1.577, 5.258, 17.251]]}, "structure_relaxed_in_r2scan": {"lattice_angstrom": [[7.553, 0.0, 0.0], [0.0, 7.553, 0.0], [0.928, -1.91, 32.912]], "species": ["Si", "Si", "Sc", "Si", "Sc", "Sc", "Si", "Si", "Sc", "Sc", "Si", "Si", "Si", "Sc", "C", "C", "C", "C", "C", "C", "C", "C", "C", "C", "C", "C", "C", "C", "C", "C", "C", "C", "C", "C", "C", "C", "C", "C", "C", "C", "C", "C", "C", "C", "C", "C", "C", "C", "C", "C", "C", "C", "C", "C", "C", "C", "C", "C", "C", "C", "C", "C", "C", "C", "C", "C", "C", "C", "C", "C", "C", "C", "C", "C", "C", "C", "C", "C", "C", "C", "C", "C", "C", "C", "C", "C", "C", "C", "C", "C", "C", "C", "C", "C", "C", "C", "C", "C", "C", "C", "C", "C", "C", "C", "C", "C", "C", "C", "C", "C", "C", "C", "C", "C", "C", "C", "C", "C", "C", "C", "C", "C", "C", "C", "C", "C", "C", "C", "C", "C", "C", "C", "C", "C", "C", "C", "C", "C", "C", "C", "C", "C", "C", "C", "C", "C", "C", "C", "C", "C", "C", "C", "C", "C", "C", "C", "C", "C", "C", "C", "C", "C", "C", "C", "C", "C", "C", "C", "C", "C", "C", "C", "C", "C", "C", "C", "C", "C", "C", "C", "C", "C", "C", "C", "C", "C", "C", "C", "C", "C", "C", "C", "C", "C", "C", "C", "C", "C", "C", "C", "C", "C", "C", "Sc", "Sc", "Sc", "Si", "Si", "Sc", "Si", "Si", "Si", "Sc", "Sc", "Sc", "Si", "Si", "Si", "Si", "Si", "Sc", "Sc", "Sc", "Si", "Si", "Si", "Si", "Si", "Sc", "Sc", "Sc", "Si", "Si"], "cartesian_positions_angstrom": [[3.915, 5.34, -14.352], [6.912, 2.745, -13.887], [6.142, -0.008, -13.775], [1.39, 0.874, -13.763], [1.203, 5.309, -13.703], [3.848, 2.606, -13.69], [3.462, 7.365, -12.986], [6.027, 4.789, -13.02], [3.674, 5.1, -11.44], [6.004, 2.594, -11.22], [0.169, 4.864, -11.171], [5.291, 7.367, -11.126], [2.84, 2.618, -11.11], [1.235, 0.006, -11.074], [5.02, 1.225, -9.847], [2.526, 1.309, -9.825], [7.528, 6.208, -9.842], [0.011, 1.686, -9.8], [5.026, 4.176, -9.741], [2.515, 5.908, -9.739], [0.011, 3.471, -9.736], [5.027, 5.916, -9.708], [2.531, 4.091, -9.703], [3.778, 1.236, -8.982], [1.274, 1.346, -8.958], [6.29, 1.324, -8.96], [1.242, 6.229, -8.941], [6.313, 6.23, -8.929], [6.29, 3.797, -8.892], [3.761, 6.203, -8.884], [1.268, 3.78, -8.886], [3.79, 3.854, -8.867], [3.766, 7.529, -8.066], [1.256, 7.558, -8.076], [6.302, 7.554, -8.082], [3.793, 2.529, -8.041], [6.249, 2.536, -7.999], [1.298, 2.537, -7.987], [6.33, 5.026, -7.967], [1.218, 5.021, -7.972], [3.774, 5.029, -7.912], [5.035, -0.003, -7.169], [-0.001, 7.547, -7.171], [2.515, -0.002, -7.161], [0.0, 2.532, -7.12], [5.024, 2.518, -7.117], [2.536, 2.522, -7.121], [5.047, 5.036, -7.081], [7.552, 5.035, -7.084], [2.502, 5.034, -7.083], [0.001, 1.254, -6.259], [5.031, 1.249, -6.248], [2.524, 1.253, -6.247], [5.048, 6.306, -6.231], [7.553, 6.304, -6.229], [2.504, 6.304, -6.229], [7.548, 3.777, -6.209], [5.034, 3.775, -6.214], [2.523, 3.774, -6.212], [6.297, 1.257, -5.358], [3.777, 1.248, -5.35], [1.258, 1.258, -5.355], [3.777, 6.302, -5.347], [1.26, 3.768, -5.334], [6.297, 6.309, -5.336], [1.255, 6.304, -5.337], [3.779, 3.776, -5.327], [6.289, 3.768, -5.328], [1.258, 0.004, -4.452], [3.777, 7.551, -4.452], [6.295, 7.561, -4.452], [1.259, 2.515, -4.451], [3.776, 2.513, -4.452], [6.294, 2.512, -4.45], [1.258, 5.034, -4.45], [6.295, 5.037, -4.45], [3.776, 5.04, -4.45], [0.0, 0.0, -3.561], [0.0, 2.518, -3.561], [0.0, 5.036, -3.561], [2.518, 0.0, -3.561], [2.518, 2.518, -3.561], [2.518, 5.036, -3.561], [5.036, 0.0, -3.561], [5.036, 2.518, -3.561], [5.036, 5.036, -3.561], [0.0, 1.259, -2.67], [0.0, 3.777, -2.67], [0.0, 6.294, -2.67], [2.518, 1.259, -2.67], [2.518, 3.777, -2.67], [2.518, 6.294, -2.67], [5.036, 1.259, -2.67], [5.036, 3.777, -2.67], [5.036, 6.294, -2.67], [1.259, 6.294, -1.78], [1.259, 1.259, -1.78], [1.259, 3.777, -1.78], [3.777, 6.294, -1.78], [3.777, 1.259, -1.78], [3.777, 3.777, -1.78], [6.294, 6.294, -1.78], [6.294, 1.259, -1.78], [6.294, 3.777, -1.78], [1.259, 7.553, -0.89], [1.259, 2.518, -0.89], [1.259, 5.036, -0.89], [3.777, 7.553, -0.89], [3.777, 2.518, -0.89], [3.777, 5.036, -0.89], [6.294, 7.553, -0.89], [6.294, 2.518, -0.89], [6.294, 5.036, -0.89], [2.518, 5.036, 0.0], [2.518, 0.0, 0.0], [2.518, 2.518, 0.0], [5.036, 5.036, 0.0], [5.036, 0.0, 0.0], [5.036, 2.518, 0.0], [7.553, 5.036, 0.0], [7.553, 0.0, 0.0], [7.553, 2.518, 0.0], [2.518, 6.294, 0.89], [2.518, 1.259, 0.89], [2.518, 3.777, 0.89], [5.036, 6.294, 0.89], [5.036, 1.259, 0.89], [5.036, 3.777, 0.89], [7.553, 6.294, 0.89], [7.553, 1.259, 0.89], [7.553, 3.777, 0.89], [3.777, 3.777, 1.78], [3.777, 6.294, 1.78], [3.777, 1.259, 1.78], [6.294, 3.777, 1.78], [6.294, 6.294, 1.78], [6.294, 1.259, 1.78], [1.259, 3.777, 1.78], [1.259, 6.294, 1.78], [1.259, 1.259, 1.78], [3.777, 5.036, 2.67], [3.777, 7.553, 2.67], [3.777, 2.518, 2.67], [6.294, 5.036, 2.67], [6.294, 7.553, 2.67], [6.294, 2.518, 2.67], [1.259, 5.036, 2.67], [1.259, 7.553, 2.67], [1.259, 2.518, 2.67], [5.036, 2.518, 3.561], [5.036, 5.036, 3.561], [5.036, 0.0, 3.561], [7.553, 2.518, 3.561], [7.553, 5.036, 3.561], [7.553, 0.0, 3.561], [2.518, 2.518, 3.561], [2.518, 5.036, 3.561], [2.518, 0.0, 3.561], [5.042, 1.261, 4.438], [2.508, 3.774, 4.437], [2.51, 6.297, 4.436], [2.509, 1.26, 4.439], [5.045, 3.776, 4.438], [5.046, 6.293, 4.439], [0.001, 3.775, 4.476], [-0.002, 6.294, 4.474], [0.002, 1.26, 4.478], [3.777, 3.778, 5.27], [3.776, 1.264, 5.274], [3.777, 6.295, 5.274], [6.29, 3.774, 5.379], [6.288, 6.287, 5.381], [6.288, 1.263, 5.378], [1.266, 6.299, 5.37], [1.261, 1.258, 5.386], [1.266, 3.775, 5.377], [3.776, 5.033, 6.118], [3.777, 2.524, 6.114], [3.771, 0.007, 6.115], [1.297, 5.043, 6.269], [6.265, 7.552, 6.273], [6.281, 5.022, 6.295], [6.275, 2.524, 6.3], [1.279, -0.0, 6.29], [1.284, 2.513, 6.299], [2.608, 5.044, 7.095], [2.622, 2.503, 7.093], [4.937, 5.031, 7.102], [4.928, 0.007, 7.089], [2.615, 7.563, 7.1], [4.93, 2.517, 7.107], [0.053, 5.035, 7.176], [7.53, 0.003, 7.226], [7.547, 2.494, 7.251], [4.574, 6.292, 7.902], [2.932, 3.775, 7.908], [2.945, 6.3, 7.93], [2.965, 1.278, 7.949], [4.6, 3.78, 7.94], [4.59, 1.27, 7.961], [-0.02, 6.269, 8.058], [0.116, 3.804, 8.113], [7.502, 1.24, 8.135], [5.934, 7.438, 9.22], [1.629, 0.195, 9.347], [6.062, 2.644, 9.326], [1.661, 3.329, 9.337], [7.269, 5.151, 9.494], [3.888, 5.092, 9.635], [1.539, 5.414, 11.201], [4.158, 2.776, 11.339], [7.261, 0.197, 11.651], [6.38, 5.002, 12.023], [1.398, 2.7, 12.032], [4.203, 0.026, 12.216], [6.187, 2.192, 12.321], [3.578, 4.808, 12.41], [1.703, 0.267, 13.362], [4.949, 5.562, 14.296], [6.984, 3.504, 14.234], [4.211, 2.795, 14.265], [6.696, 0.404, 14.454], [1.814, 5.237, 14.454], [1.385, 2.286, 14.761], [3.768, 7.537, 14.846], [7.037, 5.606, 15.966], [2.736, 3.229, 16.58], [4.626, 1.354, 16.618], [1.847, 0.421, 16.754], [4.36, 5.688, 17.005], [7.145, 2.926, 16.98], [6.566, 0.082, 17.201], [1.532, 5.21, 17.234]]}}], "notes_on_the_results": {"notes": ["the search could add or remove atoms at the chemical potentials given, as if from a reservoir, and the interface energy includes what that gained; had the two crystals been their only source, with pure elements left over, the same cells would give 3.88 J/m², or less if those elements reacted in turn"]}, "run_times": ["structure search with the learned potential PET-MAD (233 atoms): 972 s on 16 vCPUs (Intel Xeon).", "r²SCAN relaxation in our DFT code (233 atoms): 335 s on 16 vCPUs (AMD EPYC).", "r²SCAN single point in our DFT code (233 atoms): 364 s on 16 vCPUs (AMD EPYC)."]}